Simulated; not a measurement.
{"material": "amorphous SiO₂/largely crystalline HfO₂ with an oxide layer of 75% Ca and 25% Li", "family": "dipole layers between amorphous silica and largely crystalline hafnia", "design": {"dopant": "Ca", "codopant": "Li", "share": 25}, "added_cations_1e14_per_cm2": {"Ca": 5.44, "Li": 1.81}, "method": "Learned potentials made this structure. NEP89 quenched the two films, and PET-MAD relaxed them, and then, with every mass set to 25 u, melted the middle of the stack at 5000 K, held it at 3200 K for 4.5 ps, cooled it to 1400 K in 9 ps and then to 100 K, and relaxed it. r²SCAN at 500 eV (PAW, Γ point, dipole correction) then relaxed it for up to 12 steps, towards 0.12 eV/Å. Atoms tagged 0 stayed where the potentials put them, and those tagged 2 moved as one body. The undoped stacks' and crystalline oxides' values were calculated beforehand in the DFT code, with the same PAW files. A threshold shift is the vacuum step of a blank, which is the same stack with a layer of HfO₂, less this stack's.", "check_against_measurements": "This method missed its check: for six elements, differences between mean shifts were 0.32 V off, where 0.25 was allowed and predicting no change gives 0.44. That supports a large change's direction, and not its size. The other quantities are unchecked. No measured shift was compared for Ca. No measured shift was compared for Li.", "limits": "There is no silicon channel, gate metal or fixed charge, and the layer was put at the interface by hand. The potentials have no explicit long-range electrostatics. PET-MAD's energies favour large dipoles more than r²SCAN's do, so it probably exaggerates differences between layers. The slab's free faces can set its gap. The melt's height is fixed by an assumed volume for each oxide, which the added thickness mostly repeats.", "note": "This is one small glass. Its step scatters from glass to glass by 0.6 to 1.2 V, depending on the layer, so only the mean of many is a prediction. A state's shares are as the DFT code divides it among the atoms, and another division would give other shares.", "zero_of_the_shifts": "The blank only adds HfO₂ to HfO₂, which should shift nothing, yet its vacuum step lies 0.26 ± 0.05 V from that of the stack with no layer, for an unknown cause. So the zero of these shifts is unsure by about that much, and those from the blank were mostly more negative than the measured ones.", "threshold_shift_of_all_cells_V": {"mean": -0.834, "standard_error": 0.082, "cells": 124, "mean_from_the_stack_with_no_layer": -0.563}, "r2SCAN": {"vacuum_step_hafnia_less_silica_eV": 1.145, "slab_gap_eV": 2.541, "highest_filled_state_shares": {"Si": 0.0, "O": 0.95, "Hf": 0.05, "Li": 0.0, "Ca": 0.0}, "lowest_empty_state_shares": {"Si": 0.39, "O": 0.59, "Hf": 0.0, "Li": 0.0, "Ca": 0.02}, "threshold_shift_V": -2.998, "largest_force_left_eV_per_angstrom": 0.58, "dopants": {"Ca": {"effective_coordination_number": 4.67, "oxygen_bond_angstrom": 2.348, "share_of_its_oxygens_on_Si": 0.56, "share_of_its_oxygens_on_Hf": 0.64}, "Li": {"effective_coordination_number": 3.21, "oxygen_bond_angstrom": 1.973, "share_of_its_oxygens_on_Si": 0.57, "share_of_its_oxygens_on_Hf": 0.71}}, "Si_O_Si_bridges": 40, "oxygens_on_one_Si": 15, "O_O_bonds": 0}, "structure_from_the_learned_potentials": {"cell_angstrom": [10.5, 10.5, 28.0], "elements": "Si Si Si O O O O O Si O O O O O O O O O Si O Si O O O Si O O O O O Si O Si O O Si Si O Si Si Si O O O Si O O O Si O O Si O Si Si O O O O O O O O Si O O O Si Si O Si Si Hf O O Hf Hf O Hf O O O O O O Hf O Hf O Hf Hf O O Hf Hf O O O O Hf O O Hf O O O O Hf Hf Hf O Hf O O O O O Hf O O O O O Hf O Hf Hf O Hf O O O Hf O Hf O O O O O Hf O O O O O O Li O Ca O Ca O Ca Li O Ca Ca Ca", "tags": "101000110010010110110100101010110101100011110110011011010001100101011000122122212221121222221212122211121121112211112121112121221111222221211121111111111111111", "positions_angstrom": [[5.43, 9.509, 10.547], [5.356, 6.507, 5.698], [5.611, 1.493, 8.983], [4.18, 5.397, 5.537], [1.628, 4.806, 5.466], [1.114, 8.47, 7.632], [3.985, 10.249, 10.915], [4.789, 2.164, 10.212], [8.049, 5.33, 5.91], [6.78, 2.412, 8.363], [3.068, 2.009, 12.14], [6.089, 2.103, 5.846], [2.906, 4.525, 7.762], [8.785, 6.299, 11.728], [0.042, 10.028, 5.834], [9.605, 3.83, 11.537], [8.383, 1.423, 12.112], [6.75, 5.894, 5.105], [2.668, 5.656, 8.841], [3.678, 7.132, 12.989], [1.043, 8.726, 6.04], [5.294, 8.108, 9.677], [2.514, 9.02, 5.481], [9.442, 9.755, 8.166], [0.802, 0.932, 9.327], [4.476, 9.098, 7.384], [6.148, 9.12, 11.9], [7.927, 3.803, 6.418], [4.001, 3.845, 13.741], [8.487, 1.21, 6.615], [9.687, 2.193, 11.711], [2.291, 1.448, 9.696], [0.017, 8.71, 8.79], [10.143, 2.573, 15.284], [3.513, 2.834, 5.824], [3.644, 2.272, 13.694], [0.726, 1.734, 14.395], [0.571, 7.324, 5.38], [4.574, 1.642, 6.198], [4.758, 7.742, 8.218], [3.508, 1.307, 10.756], [0.778, 9.809, 9.755], [6.176, 0.069, 9.535], [1.89, 8.326, 14.614], [0.358, 5.767, 5.819], [10.282, 1.693, 10.293], [1.045, 6.188, 13.263], [5.62, 6.753, 7.281], [9.351, 6.058, 8.344], [2.1, 5.327, 10.219], [8.769, 5.015, 9.417], [4.083, 9.208, 5.804], [6.982, 4.413, 11.509], [8.747, 3.579, 15.216], [9.804, 0.37, 7.038], [9.82, 7.352, 9.232], [4.896, 7.964, 5.079], [0.142, 5.61, 7.44], [4.504, 1.344, 7.802], [0.924, 1.038, 17.13], [7.572, 2.742, 14.523], [0.369, 1.413, 7.742], [4.37, 0.25, 5.38], [8.425, 4.877, 11.024], [9.456, 5.36, 5.083], [2.829, 5.914, 15.187], [3.315, 7.041, 8.385], [2.401, 6.848, 13.924], [0.409, 9.054, 14.555], [8.207, 6.273, 7.23], [3.06, 4.377, 6.138], [7.349, 2.369, 6.827], [6.496, 7.109, 15.928], [9.902, 5.232, 22.865], [6.406, 8.039, 22.92], [8.229, 0.072, 18.698], [1.156, 9.19, 22.489], [9.904, 10.482, 22.866], [8.153, 3.94, 22.494], [5.391, 2.959, 16.247], [1.154, 7.72, 21.099], [1.152, 5.196, 20.907], [2.903, 5.233, 22.86], [9.73, 3.991, 19.053], [8.567, 3.78, 16.811], [2.904, 1.357, 21.39], [2.681, 9.174, 18.246], [8.156, 9.189, 22.493], [6.401, 2.79, 22.921], [6.403, 1.353, 21.396], [1.154, 3.94, 22.488], [8.152, 2.469, 21.107], [4.807, 1.232, 14.039], [2.905, 6.606, 21.39], [7.985, 4.968, 18.705], [4.662, 10.446, 20.908], [7.705, 8.947, 17.617], [2.905, 8.043, 22.916], [4.659, 5.197, 20.909], [4.654, 3.94, 22.491], [6.236, 3.814, 18.787], [2.872, 6.193, 19.212], [0.951, 5.301, 18.706], [8.155, 7.719, 21.104], [1.155, 3.841, 17.443], [4.923, 6.156, 17.063], [8.153, 5.193, 20.91], [9.371, 6.651, 13.545], [9.555, 7.739, 17.655], [4.734, 5.324, 18.866], [4.657, 7.721, 21.102], [9.902, 1.354, 21.393], [7.63, 7.393, 14.196], [2.27, 2.144, 14.606], [10.078, 9.359, 18.687], [6.446, 6.382, 19.33], [8.153, 10.444, 20.911], [10.17, 2.57, 17.583], [6.403, 5.23, 22.868], [0.533, 0.153, 14.438], [8.042, 6.357, 17.15], [3.763, 3.919, 17.8], [1.152, 10.446, 20.906], [6.486, 1.306, 15.645], [9.907, 8.042, 22.916], [4.874, 2.228, 18.225], [4.658, 9.19, 22.491], [1.152, 2.469, 21.099], [1.385, 0.02, 18.708], [6.423, 1.03, 19.276], [10.082, 8.584, 13.237], [9.855, 1.315, 19.245], [6.405, 6.604, 21.394], [4.655, 2.471, 21.101], [9.903, 6.605, 21.392], [6.404, 10.48, 22.869], [2.905, 10.483, 22.859], [5.188, 0.62, 17.064], [2.902, 2.792, 22.914], [9.959, 8.63, 15.784], [4.335, 4.6, 15.762], [3.149, 1.28, 19.187], [9.904, 2.792, 22.918], [9.704, 6.474, 19.281], [5.026, 8.372, 15.787], [8.179, 1.076, 16.94], [5.862, 5.523, 14.848], [8.36, 9.81, 15.958], [0.406, 2.199, 12.832], [1.542, 4.298, 12.16], [0.784, 6.728, 17.307], [2.908, 7.541, 16.832], [9.189, 4.884, 14.406], [4.785, 9.642, 18.743], [7.097, 2.785, 12.67], [7.032, 10.215, 14.631], [4.849, 9.4, 13.871], [5.66, 5.952, 12.711], [8.092, 9.77, 12.801]]}, "structure_after_r2SCAN": {"cell_angstrom": [10.5, 10.5, 28.0], "elements": "Si Si Si O O O O O Si O O O O O O O O O Si O Si O O O Si O O O O O Si O Si O O Si Si O Si Si Si O O O Si O O O Si O O Si O Si Si O O O O O O O O Si O O O Si Si O Si Si Hf O O Hf Hf O Hf O O O O O O Hf O Hf O Hf Hf O O Hf Hf O O O O Hf O O Hf O O O O Hf Hf Hf O Hf O O O O O Hf O O O O O Hf O Hf Hf O Hf O O O Hf O Hf O O O O O Hf O O O O O O Li O Ca O Ca O Ca Li O Ca Ca Ca", "tags": "101000110010010110110100101010110101100011110110011011010001100101011000122122212221121222221212122211121121112211112121112121221111222221211121111111111111111", "positions_angstrom": [[5.408, 9.529, 10.54], [5.356, 6.507, 5.698], [5.61, 1.501, 8.987], [4.18, 5.397, 5.537], [1.628, 4.806, 5.466], [1.114, 8.47, 7.632], [3.984, 10.286, 10.9], [4.791, 2.188, 10.198], [8.049, 5.33, 5.91], [6.78, 2.412, 8.363], [3.002, 2.057, 12.077], [6.089, 2.103, 5.846], [2.906, 4.525, 7.762], [8.896, 6.461, 11.675], [0.042, 10.028, 5.834], [9.661, 3.94, 11.58], [8.309, 1.6, 11.959], [6.75, 5.894, 5.105], [2.703, 5.642, 8.875], [3.769, 7.554, 12.886], [1.043, 8.726, 6.04], [5.29, 8.116, 9.675], [2.514, 9.02, 5.481], [9.442, 9.755, 8.166], [0.807, 0.955, 9.335], [4.476, 9.098, 7.384], [6.148, 9.106, 11.87], [7.927, 3.803, 6.418], [3.496, 3.885, 13.837], [8.487, 1.21, 6.615], [9.696, 2.294, 11.702], [2.326, 1.42, 9.614], [0.017, 8.71, 8.79], [10.217, 2.855, 15.202], [3.513, 2.834, 5.824], [3.489, 2.292, 13.667], [0.638, 1.734, 14.467], [0.571, 7.324, 5.38], [4.574, 1.642, 6.198], [4.758, 7.742, 8.218], [3.492, 1.346, 10.73], [0.754, 9.829, 9.749], [6.173, 0.073, 9.523], [1.908, 8.718, 14.423], [0.358, 5.767, 5.819], [10.341, 1.78, 10.297], [1.117, 6.532, 13.15], [5.62, 6.753, 7.281], [9.351, 6.058, 8.344], [2.2, 5.29, 10.272], [8.815, 5.022, 9.425], [4.083, 9.208, 5.804], [7.021, 4.659, 11.485], [8.817, 3.833, 15.103], [9.804, 0.37, 7.038], [9.809, 7.362, 9.206], [4.896, 7.964, 5.079], [0.142, 5.61, 7.44], [4.504, 1.344, 7.802], [1.049, 1.416, 16.927], [7.649, 3.018, 14.384], [0.369, 1.413, 7.742], [4.37, 0.25, 5.38], [8.507, 5.018, 11.058], [9.456, 5.36, 5.083], [2.893, 6.31, 15.057], [3.315, 7.041, 8.385], [2.474, 7.217, 13.782], [0.348, 9.214, 14.34], [8.207, 6.273, 7.23], [3.06, 4.377, 6.138], [7.349, 2.369, 6.827], [6.493, 7.236, 15.744], [10.007, 5.584, 22.683], [6.51, 8.391, 22.738], [8.357, 0.433, 18.525], [1.26, 9.542, 22.308], [10.009, 10.834, 22.684], [8.258, 4.291, 22.312], [5.424, 3.242, 16.068], [1.259, 8.072, 20.917], [1.257, 5.548, 20.725], [3.008, 5.584, 22.679], [9.863, 4.361, 18.899], [8.633, 4.062, 16.691], [3.009, 1.708, 21.209], [2.864, 9.56, 18.088], [8.261, 9.541, 22.312], [6.506, 3.141, 22.739], [6.508, 1.705, 21.214], [1.258, 4.292, 22.307], [8.256, 2.82, 20.926], [4.833, 1.477, 13.908], [3.01, 6.958, 21.209], [8.068, 5.283, 18.558], [4.767, 10.797, 20.726], [7.819, 9.263, 17.546], [3.01, 8.394, 22.734], [4.764, 5.548, 20.727], [4.759, 4.292, 22.309], [6.336, 4.12, 18.628], [2.993, 6.548, 19.015], [1.062, 5.682, 18.548], [8.259, 8.071, 20.923], [1.26, 4.266, 17.222], [4.984, 6.358, 16.87], [8.258, 5.545, 20.729], [9.425, 6.935, 13.524], [9.615, 8.037, 17.478], [4.836, 5.604, 18.708], [4.761, 8.072, 20.921], [10.006, 1.706, 21.212], [7.568, 7.577, 13.942], [2.23, 1.756, 14.533], [10.246, 9.725, 18.308], [6.525, 6.716, 19.131], [8.258, 10.796, 20.729], [10.32, 2.964, 17.448], [6.508, 5.582, 22.686], [0.06, 0.258, 14.631], [8.079, 6.636, 16.947], [3.825, 4.193, 17.68], [1.257, 10.797, 20.725], [6.533, 1.59, 15.503], [10.012, 8.394, 22.735], [4.946, 2.503, 18.084], [4.762, 9.542, 22.31], [1.256, 2.821, 20.918], [1.536, 0.376, 18.514], [6.531, 1.352, 19.088], [10.121, 8.867, 12.936], [9.978, 1.66, 19.058], [6.51, 6.956, 21.213], [4.759, 2.822, 20.92], [10.008, 6.957, 21.211], [6.509, 10.832, 22.688], [3.01, 10.834, 22.678], [5.248, 0.9, 16.914], [3.007, 3.144, 22.733], [9.89, 8.389, 15.363], [4.28, 4.829, 15.611], [3.206, 1.67, 19.024], [10.009, 3.144, 22.736], [9.769, 6.832, 19.088], [5.15, 8.628, 15.752], [8.209, 1.357, 16.739], [5.744, 5.744, 14.575], [8.382, 10.11, 15.8], [0.352, 2.163, 12.869], [1.538, 4.475, 12.355], [0.908, 7.131, 17.194], [3.027, 7.847, 16.767], [9.294, 5.137, 14.303], [5.047, 9.85, 18.565], [7.054, 3.026, 12.566], [7.036, 10.464, 14.498], [4.853, 9.645, 13.871], [5.984, 6.614, 12.514], [8.084, 9.974, 12.687]]}, "run_times": ["melt and quench of 2 cells with the learned potential PET-MAD, 64 runs (159 atoms): 1,928 to 5,851 s each on 4 vCPUs (AMD EPYC, Intel Xeon).", "r²SCAN relaxation, 124 runs (159 atoms): 124 to 1,254 s each on 16 vCPUs (AMD EPYC, Intel Xeon).", "HSE06 single point, 4 runs (159 atoms): 362 to 1,818 s each on 16 vCPUs (AMD EPYC, Intel Xeon)."]}